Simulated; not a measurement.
{"formula": "Sc6C3S2", "space_group": "C2/m", "property": "electric field gradients and quadrupole couplings", "method": {"name": "r²SCAN", "program": "dft", "known_error": "In our tests on 74 crystals, none a known magnet or with a U, 83 quadrupole couplings lay typically 10% from the measured ones, but small ones can be far off, and in four salts with nearly degenerate d orbitals Fe's Mössbauer splittings were mostly 1.6 to 3 times too large."}, "notes": ["The gradients are for atoms at rest. Vzz is the tensor's principal value of largest size. A coupling is the size of eQVzz/h, for the isotope's tabulated quadrupole moment Q (Stone, IAEA, INDC(NDS)-0833, 2021). A site's number counts its element's sites in the structure's order.", "The gradients are those of the magnetic state, whose order, uneven filling of the orbitals or slight distortion can give a site a gradient or an asymmetry that the structure's symmetry forbids. Where it makes a site's atoms differ, the largest is given. An NQR line leaves out the hyperfine field of that order, which would split it."], "caution": "Some of these results are doubtful; see the notes after them.", "values": {"sites": {"Sc1": {"Vzz_1e21_V_per_m2": 2.4, "asymmetry": 0.18, "Vzz_axis": "at 29° to its shortest bond (to C)", "isotope": "45Sc", "quadrupole_coupling_size_MHz": 12.8, "highest_NQR_line_MHz": 2.73}, "Sc2": {"Vzz_1e21_V_per_m2": 2.25, "asymmetry": 0.14, "Vzz_axis": "at 21° to its shortest bond (to C)", "isotope": "45Sc", "quadrupole_coupling_size_MHz": 12.0, "highest_NQR_line_MHz": 2.56}, "C1": {"Vzz_1e21_V_per_m2": 0.68, "asymmetry": 0.69}, "C2": {"Vzz_1e21_V_per_m2": 0.51, "asymmetry": 0.09}, "S": {"Vzz_1e21_V_per_m2": 0.04}}}, "structure": {"cell": {"a": 5.908, "b": 10.226, "c": 6.244, "beta": 108.48}, "sites": [["Sc", "4i", 0.2598, 0, 0.8006], ["Sc", "8j", 0.2315, 0.1701, 0.2051], ["C", "2a", 0, 0, 0], ["C", "4g", 0, 0.3327, 0], ["S", "4h", 0, 0.1661, 0.5]], "relaxed_in": "r²SCAN", "starting_structure": "a calculated one from the Alexandria database"}, "ground_state": {"method": "r²SCAN", "program": "dft", "energy_above_hull_meV_per_atom": 0, "magnetic_order": "ferromagnetic", "kind_of_order_is_decided_in_this_method": false}, "notes_on_the_results": {"notes": ["At C1, C2 and S, a coarser mesh of k-points may change the gradient by up to a quarter, or by 0.04 × 10²¹ V/m² where it is small.", "At S the asymmetry comes out as 0.08, and 33S's coupling and highest NQR line as 0.064 and 0.032 MHz. Only Vzz is given as a value, and it shows only that the gradient is near zero, since in a metal so small a one may be mostly the k-mesh's noise.", "The remaining notes are on the crystal's structure and ground state.", "The magnetic order is undecided, since a rougher run with opposed spins, which are slight within the atomic spheres, ended near or below parallel spins and wasn't followed up. DFT often gives a metal weak moments that the real one lacks, so this one's may not be real."]}, "run_times": {"this_property": ["r²SCAN single point with electric field gradients, 2 runs (11 atoms, spin-polarised): 44 s (567 k-points) and 84 s (1,210 k-points) on 16 vCPUs (AMD EPYC)."]}}